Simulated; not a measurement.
{"formula": "RbBaMnS4", "space_group": "P2_1/m", "property": "relaxed structure and formation energy", "method": {"name": "r²SCAN+rVV10", "program": "dft"}, "notes": ["A learned potential took the relaxation's first steps, and DFT finished it. No distortion of lower symmetry was looked for, except any that an order of spins or orbitals brings, so the crystal may be unstable against one.", "The hull is built from a list of measured and predicted phases of these elements, in the same method. Most of those were relaxed by a learned potential and then loosely by DFT, which in a few left the potential's cell as it was.", "In our tests the cohesive energies of 22 transition metals missed by 0.4 eV per atom on average, and a compound carries its elements' errors in proportion.", "A label such as S1 counts that element's sites, in the structure's order.", "Our list of phases has no other structure of this formula, so none was compared.", "Without a U, the gap in r²SCAN+rVV10 of a compound with moments on an open d shell can be several times too narrow.", "r²SCAN+rVV10 can choose the wrong magnetic order, or give one to a crystal that really has none."], "values": {"formation_energy_eV_per_atom": -1.346, "energy_above_hull_meV_per_atom": 72, "cohesive_energy_eV_per_atom": 4.03, "band_gap_eV": 0.6, "gap_is_direct": false, "least_direct_gap_eV": 0.7, "density_g_per_cm3": 3.5, "volume_Å3_per_atom": 27.49, "magnetic_order": "ferromagnetic", "kind_of_order_is_decided_in_this_method": true, "net_moment_μB_per_formula_unit": 2.0, "dimensions_of_bonding": 3, "is_polar": false, "nearest_neighbours_Å": {"Mn–S": 2.09, "Ba–S": 3.13, "Rb–S": 3.4}, "neighbours": {"Rb": "8 S at 3.40 to 3.57 Å [2 more S at 4.27 Å]", "Ba": "9 S at 3.13 to 3.41 Å", "Mn": "4 S (3 at 2.09 and 1 at 2.14 Å) [MnS₄ tetrahedron, angles 106 to 113°]", "S1": "1 Mn at 2.14 Å, 4 Ba (1 at 3.20, 2 at 3.40 and 1 at 3.41 Å) and 1 Rb at 3.57 Å", "S2": "1 Mn at 2.09 Å, 1 Ba at 3.13 Å and 3 Rb (2 at 3.40 and 1 at 3.44 Å)", "S3": "1 Mn at 2.09 Å, 2 Ba at 3.21 and 3.34 Å and 2 Rb at 3.43 and 3.49 Å"}, "shortest_distances_of_other_pairs_Å": {"Ba–Mn": 3.55, "Rb–Mn": 3.92}, "lowest_mixture_of_other_formulas": [{"formula": "BaMnS3", "space_group": "Pnma", "share_of_atoms": 0.446, "formation_energy_eV_per_atom": -1.518, "structure_is_from": "OQMD"}, {"formula": "Rb2S3", "space_group": "Cmc2_1", "share_of_atoms": 0.312, "formation_energy_eV_per_atom": -0.976, "structure_is_from": "the Materials Project"}, {"formula": "Ba2MnS3", "space_group": "Pnma", "share_of_atoms": 0.161, "formation_energy_eV_per_atom": -2.046, "structure_is_from": "the Materials Project"}, {"formula": "Rb2Mn3S4", "space_group": "Ibam", "share_of_atoms": 0.08, "formation_energy_eV_per_atom": -1.315, "structure_is_from": "the Materials Project"}], "energy_above_that_mixture_meV_per_atom": 72}, "structure": {"cell": {"a": 6.542, "b": 6.665, "c": 9.348, "beta": 109.26}, "sites": [["Rb", "2e", 0.1682, 0.25, 0.409], ["Ba", "2e", 0.2807, 0.25, 0.9701], ["Mn", "2e", 0.6708, 0.25, 0.7819], ["S", "2e", 0.822, 0.25, 0.0227], ["S", "2e", 0.8931, 0.25, 0.6651], ["S", "4f", 0.4681, -0.0002, 0.7299]], "relaxed_in": "r²SCAN+rVV10", "before_relaxation": {"source": "a calculated one from the Alexandria database", "space_group": "P2_1/m", "cell": {"a": 6.835, "b": 6.723, "c": 9.575, "beta": 106.44}, "sites": [["Rb", "2e", 0.2148, 0.25, 0.4342], ["Ba", "2e", 0.2706, 0.25, 0.9631], ["Mn", "2e", 0.6875, 0.25, 0.7955], ["S", "2e", 0.8287, 0.25, 0.0247], ["S", "2e", 0.8984, 0.25, 0.6724], ["S", "4f", 0.4929, 0.0009, 0.75]]}}, "notes_on_the_results": {"notes": ["Through its 9 S, Ba shares faces with 2 Ba and 1 Mn, edges with 2 Ba and 3 Mn, and corners with 4 Ba. Through its 4 S, Mn shares a face with 1 Ba, and edges with 3 Ba. That count leaves out Rb.", "The formation energy is relative to bcc Rb, bcc Ba, antiferromagnetic δ-Mn (lower in r²SCAN+rVV10 than its usual form) and orthorhombic S₈.", "The band gap is indirect, from a point near k = (0.5, 0.41, −0.5) to the zone-boundary point k = (0.5, 0, −0.5). Both edges of the gap belong to the majority spin. The least direct gap within one spin lies at the zone-boundary point k = (0.5, 0, −0.5). Here k is in the reciprocal axes of the conventional cell."], "on_the_method": {"known_error": "On compounds with a large volume per atom in our tests, it missed measured formation enthalpies by 0.06 eV per atom and volumes by 1.7% on average. Its competing phases and elements may have used any of our builds. Put on one zero, their energies agreed within 0.13 meV per atom in nine of ten, but about one magnetic run in fifty ended in another state."}}, "run_times": {"relaxation_and_ground_state": ["The learned potential PET-OMat, first guess at the structure, which DFT may not use (14 atoms): 8 s on 4 vCPUs (AMD EPYC).", "r²SCAN+rVV10 single point, 2 runs (14 atoms): 21 s (54 k-points, light settings) and 31 s (24 k-points, spin-polarised) on 4 vCPUs (Intel Xeon).", "r²SCAN+rVV10 single point, 20 runs (spin-polarised): from 7 s (14 atoms, 54 k-points, light settings) to 3.1 min (56 atoms, 32 k-points) on 16 vCPUs (Intel Xeon), summing to 9.8 min.", "r²SCAN+rVV10 relaxation, 2 runs (14 atoms, spin-polarised): 21 s (48 k-points, 6 steps) and 26 s (54 k-points, 2 steps) on 16 vCPUs (Intel Xeon).", "r²SCAN+rVV10 single point with band energies, 2 runs (14 atoms, 128 k-points, spin-polarised): 22 s (bands at 33 k-points) and 41 s (bands at 126 k-points) on 16 vCPUs (Intel Xeon).", "Together these used 3.2 vCPU-hours."]}}